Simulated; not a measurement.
{"formula": "Ca7H12Cl2", "space_group": "P-6", "property": "quasiparticle band gap", "method": {"name": "G₀W₀ from r²SCAN, without phonons or spin–orbit coupling", "program": "dft", "known_error": "In our tests on 44 semiconductors without heavy atoms, none an oxide, G₀W₀ from r²SCAN missed the measured band gap by 0.15 eV on average, and was more often too wide."}, "notes": ["Excitons absorb light below this gap: in our calculations on halides by 0.1 eV in a network with a narrow gap, as in PbI₂, and by 0.5 to 2.3 eV where the gap is wide or the complexes are separate, as in NaCl, LiF and Cs₂TiBr₆.", "The DFT code gives the quasiparticle levels, and our own scripts extrapolate them in plane waves and k-points and interpolate them onto a denser mesh of k-points."], "structure": {"cell": {"a": 9.296, "c": 3.664}, "sites": [["Ca", "1a", 0, 0, 0], ["Ca", "3j", 0.4112, 0.1054, 0], ["Ca", "3k", 0.1149, 0.7181, 0.5], ["H", "3j", 0.1174, 0.2752, 0], ["H", "3j", 0.4232, 0.3647, 0], ["H", "3k", 0.0476, 0.4386, 0.5], ["H", "3k", 0.2152, 0.1144, 0.5], ["Cl", "1c", "1/3", "2/3", 0], ["Cl", "1f", "2/3", "1/3", 0.5]], "relaxed_in": "r²SCAN", "starting_structure": "a calculated one from the Materials Project"}, "values": {"band_gap_eV": 6.07, "gap_type": "indirect", "valence_top_at": "M", "conduction_bottom_at": "H", "least_direct_gap_eV": 6.32, "least_direct_gap_at": "Γ", "numerical_error_eV": 0.06, "quasiparticle_weight_at_valence_top": 0.79, "quasiparticle_weight_at_conduction_bottom": 0.81, "gap_between_the_same_states_in_r²SCAN_eV": 4.25, "gap_between_the_same_states_with_bare_exchange_eV": 12.0}, "ground_state": {"method": "r²SCAN", "program": "dft", "energy_above_hull_meV_per_atom": 0, "band_gap_eV": 4.25, "magnetic_order": "none"}, "notes_on_the_results": {"notes": ["On 24 k-points, with the screening and the empty bands cut off at 100 eV, G₀W₀'s gap is an unconverged 6.09 eV. Extrapolating the mesh, from 16 and 24 points, changes that by 0.00 eV. Extrapolating the basis, by runs with harder PAW files and cutoffs of up to 260 eV on a coarser mesh, and by a remainder that is fitted to higher cutoffs in small cells, changes it by −0.02 eV. An edge lies between the mesh's points, where the correction is interpolated. The numerical error is about ±0.06 eV, mostly from the basis."]}, "run_times": {"this_property": ["G₀W₀@r²SCAN quasiparticle energies with their ground state, 5 runs (21 atoms): from 16 s (3 k-points, 671 bands, 100 eV screening cutoff) to 92 s (24 k-points, 671 bands, 100 eV screening cutoff) on 4 vCPUs (AMD EPYC), summing to 4.6 min.", "G₀W₀@r²SCAN quasiparticle energies with their ground state (21 atoms, 3 k-points, 2,659 bands, 260 eV screening cutoff): 82 s on 16 vCPUs (AMD EPYC).", "r²SCAN single point with band energies (21 atoms, 63 k-points, bands at 6 k-points): 15 s on 4 vCPUs (AMD EPYC).", "Together these used 41 vCPU-minutes."]}}